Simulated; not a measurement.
{"formula": "MnAu6In2", "space_group": "P4_2/mnm", "property": "magnetic ground state among collinear orders", "method": {"name": "r²SCAN", "program": "dft", "known_error": "On metals of V to Ni other than oxides and halides in our tests, it told rightly whether a magnet has a net moment or is an antiferromagnet in 82 of 96, made strong magnets' net moments 14% too large on average, and gave moments to 13 of 22 that have no magnetic order. Its competing phases and elements may have used any of our builds. Put on one zero, their energies agreed within 0.13 meV per atom in nine of ten, but about one magnetic run in fifty ended in another state."}, "notes": ["The moments are spins alone, and a site's is that within a sphere whose radius is about 0.4 of its atom's shortest bond.", "A label such as Au1 counts that element's sites, in the structure's order.", "The values with spin–orbit coupling rest on a further run, with no atom moved and the spins started along c. All the others leave it out.", "Plain r²SCAN's moments in the antiferromagnetic metals that we tested were about right where the measured ones are large, but 1 to 2 μB too high where those are about 2 μB or less. Plain r²SCAN also gives moments, small or large, to many metals that have no magnetic order."], "caution": "Some of these results are doubtful; see the notes after them.", "values": {"magnetic_order": "antiferromagnetic", "kind_of_order_is_decided_in_this_method": true, "net_moment_μB_per_formula_unit": 0.0, "site_moments_μB": {"Mn": [4.22, -4.22], "Au1": [0.02, -0.02]}, "with_spin_orbit": {"sizes_of_spin_moments_μB": {"Mn": 4.21}}, "without_it_on_the_same_k_points": {"sizes_of_spin_moments_μB": {"Mn": 4.22}}, "list_of_orders": [{"order": "the ground state's order (spins opposed in none of the Mn–Mn pairs at 4.21 Å and half at 6.57 Å)", "energy_meV_per_magnetic_atom": -11.8}, {"order": "spins opposed in all of the Mn–Mn pairs at 4.21 Å and half at 6.57 Å", "energy_meV_per_magnetic_atom": -2.2}, {"order": "parallel spins", "energy_meV_per_magnetic_atom": 0}, {"order": "spins opposed in none of the Mn–Mn pairs at 4.21 Å and all at 6.57 Å", "energy_meV_per_magnetic_atom": 6.6}]}, "structure": {"cell": {"a": 8.709, "c": 4.299}, "sites": [["Mn", "2a", 0, 0, 0], ["Au", "4f", 0.3539, 0.3539, 0], ["Au", "8i", 0.0117, 0.3276, 0], ["In", "4g", 0.3169, 0.6831, 0]], "relaxed_in": "r²SCAN", "starting_structure": "a calculated one from the Alexandria database"}, "ground_state": {"method": "r²SCAN", "program": "dft", "energy_above_hull_meV_per_atom": 66}, "notes_on_the_results": {"notes": ["By their coarse meshes of k-points, the list's energies can be several meV off.", "Spins are parallel out to 4.30 Å, and opposed in half of the Mn–Mn pairs at 6.52 Å and in none at 8.60 Å. The spins form alternating (110) layers, 6.2 Å apart.", "This is the lowest state found from four collinear starts. The list's distances and energies, per Mn, are from rougher runs with fewer k-points, on the structure to which parallel spins first relaxed. With the two compared states relaxed and with the full k-points, this state lies 8.7 meV per Mn below parallel spins.", "In its magnetic order, a distortion strains the crystal by up to 1.0%, which is averaged out in the structure that is given."]}}